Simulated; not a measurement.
{"formula": "YbPo", "space_group": "Fm-3m", "property": "surface energy and work function", "of": {"face": "(1 1 1)", "termination": "half a plane of Yb, with Po at 1.85 Å beneath it as cut"}, "method": {"name": "r²SCAN+rVV10 on a slab", "program": "dft", "known_error": "In our r²SCAN tests, work functions were 0.2 eV too low on average and up to 0.7 (37 faces of 16 crystals), and five elements' mean surface energies within 21% of measurement; compounds' are untested."}, "notes": ["The surface stress is rough: in our test on one face of a metal, it went from 0.8 to 1.9 N/m with the mesh and the thickness.", "The cut leaves half of one plane on each side, and a face that ends in a whole plane can have very different values.", "The cut breaks 16.9 Yb–Po (3.20 Å) bonds per nm², for the two new faces together.", "The values leave out spin–orbit coupling.", "The remaining notes are on the crystal's structure and ground state.", "Nearly all the compounds of Po from which the hull is built are copies of like elements' compounds, so a missing competing phase is likelier than usual.", "r²SCAN binds trivalent Yb too weakly, by about 0.6 eV for each Yb atom beyond its usual error, and divalent YbCl₂ by 0.4, in our tests against measurement. It also puts Yb's filled 4f levels too high, which narrows the gap of a compound of divalent Yb or closes it."], "caution": "The crystal's structure or ground state is in some doubt; see the notes after the results.", "structure": {"cell": {"a": 6.407}, "sites": [["Yb", "4a", 0, 0, 0], ["Po", "4b", 0.5, 0.5, 0.5]], "relaxed_in": "r²SCAN+rVV10", "starting_structure": "a measured one from the Crystallography Open Database", "slab": {"atoms": 16, "thickness_A": 14.8, "surface_cell": {"a": 4.53, "b": 7.85, "gamma": 90.0}}}, "values": {"surface_energy_J_per_m2": 1.01, "work_function_eV": 2.49, "tensile_surface_stress_averaged_over_directions_N_per_m": -0.4, "outer_atoms_move_out_from_slab_middle_A": {"Yb": -0.47}}, "ground_state": {"method": "r²SCAN+rVV10", "program": "dft", "energy_above_hull_meV_per_atom": 0, "magnetic_order": "none"}, "notes_on_the_results": {"notes": ["The slab is bare and stoichiometric. A learned potential (PET-MAD) chose its cut and starting positions, from which r²SCAN+rVV10 relaxed it. A reconstruction may have been missed, and no other thickness was tried.", "Another cut of this face gives 1.03 J/m².", "The remaining notes are on the crystal's structure and ground state.", "Its volume ends 6% smaller than in the measured structure from which it began, which is beyond the usual error.", "Spin–orbit coupling takes the ground state's density of states at the Fermi level from 0.28 to 4.67 per eV per atom. So large a change may come from a sharp peak, and is then unreliable."]}, "run_times": {"this_property": ["The learned potential PET-MAD, first guess at the structure, which DFT may not use (2 atoms): 9 s on 4 vCPUs (Intel Xeon).", "The learned potential PET-MAD, screening and relaxations of candidate slabs, 3 runs (at most 112 atoms): from 22 s (1 face) to 59 s (8 faces) on 16 vCPUs, summing to 1.8 min.", "r²SCAN+rVV10 relaxation in a fixed cell, 5 runs (cell with vacuum): from 37 s (10 atoms, 64 k-points, 3 steps) to 14 min (28 atoms, 24 k-points, 4 steps) on 16 vCPUs, summing to 26 min.", "r²SCAN+rVV10 single point, 5 runs: from 3.6 min (2 atoms, 3,024 k-points) to 6.5 min (4 atoms, 1,512 k-points) on 4 vCPUs (Intel Xeon), summing to 26 min.", "r²SCAN+rVV10 single point, 4 runs (cell with vacuum): from 2.2 min (14 atoms, 108 k-points) to 5.6 min (16 atoms, 84 k-points) on 16 vCPUs, summing to 14 min.", "Together these used 13 vCPU-hours.", "These runs were for 5 cuts of its faces together."]}}